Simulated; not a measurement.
{"formula": "Y2Pd9Cu", "space_group": "P4/mmm", "property": "plasma frequency and Fermi velocity", "method": {"name": "r²SCAN", "program": "The DFT code and BoltzTraP2 26.3.1", "known_error": "In our tests on 28 metals, its plasma frequencies missed the measured ones by 13% in the median and were mostly too high, most of all in the magnets Fe and FeSn, at 1.7 and 2.6 times the measured."}, "notes": ["BoltzTraP2 interpolated the bands from 4760 irreducible k-points. The sums over the Fermi surface are at 300 K, without spin–orbit coupling. The plasma frequency is Drude's, unscreened. All electrons are taken to have one mean free path λ, which isn't calculated. Correlations that make electrons heavier are left out.", "These are the figures of the magnetic order that is given, and can change much with that order."], "caution": "The crystal's structure or ground state is in some doubt; see the notes after the results.", "structure": {"cell": {"a": 4.054, "c": 11.837}, "sites": [["Y", "2g", 0, 0, 0.3242], ["Pd", "1c", 0.5, 0.5, 0], ["Pd", "2e", 0, 0.5, 0.5], ["Pd", "2h", 0.5, 0.5, 0.3266], ["Pd", "4i", 0, 0.5, 0.1513], ["Cu", "1a", 0, 0, 0]], "relaxed_in": "r²SCAN", "starting_structure": "a calculated one from the Alexandria database"}, "values": {"plasma_frequency_eV": 3.33, "rms_fermi_velocity_1e5_m_per_s": 2.65, "resistivity_times_mean_free_path_1e-16_ohm_m2": 15.3, "lowest_plasma_frequency_eV": 2.91, "highest_plasma_frequency_eV": 3.51, "resistivity_times_mean_free_path_along_best_axis_1e-16_ohm_m2": 14.8, "resistivity_times_mean_free_path_along_worst_axis_1e-16_ohm_m2": 16.6, "spin_polarisation_of_current_percent": 4}, "ground_state": {"method": "r²SCAN", "program": "dft", "energy_above_hull_meV_per_atom": 32, "magnetic_order": "ferromagnetic", "kind_of_order_is_decided_in_this_method": false}, "notes_on_the_results": {"notes": ["The plasma frequency is 3.51 eV in the ab plane and 2.91 along c, with a root mean square of 3.33.", "The resistivity times λ is 14.8 × 10⁻¹⁶ Ω m² in the ab plane and 16.6 along c, with a harmonic mean of 15.3.", "The mean plasma frequency is 2.40 eV for the majority spin and 2.30 eV for the minority spin, which add in squares. In these sums the two spins have 0.46 and 0.52 states per eV and atom, with root-mean-square velocities of 2.78 and 2.52 × 10⁵ m/s. With one relaxation time, the current's spin polarisation is 4%, in favour of the majority spin.", "The remaining notes are on the crystal's structure and ground state.", "The magnetic order is undecided, since the lowest states are too close to rank with confidence. DFT often gives a metal weak moments that the real one lacks, so this one's may not be real."]}, "run_times": {"this_property": ["r²SCAN single point with band energies, 28 runs (12 atoms, 432 k-points, spin-polarised): from 16 s (bands at 50 k-points) to 49 s (bands at 320 k-points) on 16 vCPUs, summing to 15 min.", "BoltzTraP2, band interpolation and Boltzmann transport, 5 runs (12 atoms, 18 bands): from 8 s (50 irreducible k-points) to 29 s (1,734 irreducible k-points) on 4 vCPUs (AMD EPYC), summing to 76 s.", "BoltzTraP2, band interpolation and Boltzmann transport (12 atoms, 18 bands, 4,760 irreducible k-points): 2.0 min on 32 vCPUs (AMD EPYC).", "Together these used 5.1 vCPU-hours."]}}